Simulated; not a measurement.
{"formula": "BiScS2", "space_group": "P2/c", "property": "phonon spectrum", "method": {"name": "harmonic phonons by finite displacements in r²SCAN+rVV10", "program": "Our DFT code for the forces and phonopy 4.13 for the dynamical matrices, with our own scripts for the force constants, their interpolation and the sums", "known_error": "In our tests of r²SCAN, 11 of 136 crystals with a measured structure had an imaginary mode, and in 7 crystals whose lowest mode was at 20i to 73i cm⁻¹, VASP's lay within 9 cm⁻¹ of it. Those tests had phonopy's usual interpolation, and not this one, which hasn't been tested against measurement. It's least sure for the softest sound waves, which it can make too stiff or too soft, above all in layers, chains or molecules."}, "notes": ["The force constants are from frozen waves at 8 distinct wavevectors, on a superlattice that is at least 7 Å across.", "The electrons are smeared by 0.15 eV, which weakens any anomaly that comes from the Fermi surface.", "The zone's boundary is listed only where a wave doubles the cell.", "In a metal an imaginary mode can depend on the functional: in our test on a compound without moments, one of about 70i cm⁻¹ in r²SCAN was a real 75 in PBEsol.", "The k-points can move a metal's low modes far: in our tests a denser mesh raised one by half in one metal, and made a large imaginary one real in another.", "A negative frequency is an imaginary one.", "Wavevectors q are in the reciprocal axes of the conventional cell.", "The vibrations are calculated without spin–orbit coupling, which can shift them with such heavy atoms."], "caution": "Some of these results are doubtful; see the notes after them.", "values": {"has_imaginary_modes": true, "most_imaginary_frequency_cm-1": -36, "most_imaginary_at": "q = (1/2, 1/2, 0)", "highest_frequency_cm-1": 383, "optical_frequencies_at_gamma_cm-1": [34, 40, 42, 42, 57, 108, 116, 126, 209, 209, 218, 236, 251, 252, 256, 278, 283, 311, 314, 329, 347], "frequencies_at_zone_boundary_cm-1": {"q = (1/2, 1/2, 0)": [-36, 25, 32, 48, 59, 66, 113, 117, 162, 163, 212, 212, 234, 236, 260, 261, 277, 278, 284, 285, 300, 308, 324, 325], "q = (1/2, 1/2, 1/2)": [-35, -35, 50, 50, 59, 59, 116, 116, 127, 127, 219, 219, 235, 235, 257, 257, 278, 278, 283, 283, 309, 309, 315, 315], "q = (0, 1/2, 1/2)": [-34, -34, 53, 53, 76, 76, 117, 117, 125, 125, 220, 220, 238, 238, 247, 247, 256, 256, 283, 283, 294, 294, 362, 362], "q = (0, 1/2, 0)": [-33, 23, 31, 46, 56, 66, 112, 114, 165, 166, 210, 210, 234, 237, 242, 253, 271, 271, 287, 289, 291, 299, 345, 346], "q = (1/2, 0, 0)": [21, 22, 25, 25, 40, 41, 75, 89, 118, 124, 157, 211, 211, 221, 238, 247, 251, 252, 255, 282, 294, 339, 362, 383], "q = (0, 0, 1/2)": [31, 31, 44, 44, 61, 61, 91, 91, 121, 121, 165, 165, 213, 213, 249, 249, 256, 256, 289, 289, 328, 328, 335, 335], "q = (1/2, 0, 1/2)": [31, 31, 59, 59, 61, 61, 89, 89, 138, 138, 164, 164, 216, 216, 249, 249, 256, 256, 283, 283, 321, 321, 354, 354]}, "dispersion_cm-1": {"(ζ, 0, 0)": {"ζ = 0": [0, 0, 0, 34, 40, 41, 42, 57, 108, 116, 126, 209, 209, 218, 236, 251, 252, 256, 278, 283, 311, 314, 329, 347], "ζ = 1/8*": [6, 7, 34, 35, 39, 40, 42, 60, 116, 119, 126, 209, 210, 218, 236, 251, 252, 256, 274, 283, 299, 326, 329, 356], "ζ = 1/4*": [12, 12, 35, 35, 38, 41, 62, 67, 117, 125, 141, 210, 210, 219, 236, 251, 252, 255, 264, 283, 294, 327, 346, 370], "ζ = 3/8*": [17, 18, 30, 30, 40, 41, 73, 82, 117, 124, 154, 211, 211, 220, 236, 250, 252, 253, 255, 282, 294, 334, 358, 380], "ζ = 1/2": [21, 22, 25, 25, 40, 41, 75, 89, 118, 124, 157, 211, 211, 221, 238, 247, 251, 252, 255, 282, 294, 339, 362, 383]}, "(0, ζ, 0)": {"ζ = 0": [0, 0, 0, 34, 40, 41, 42, 57, 108, 116, 126, 209, 209, 218, 236, 251, 252, 256, 278, 283, 311, 314, 329, 347], "ζ = 1/8*": [16, 17, 21, 38, 40, 54, 59, 92, 114, 118, 154, 207, 215, 220, 235, 256, 258, 262, 276, 280, 310, 315, 325, 346], "ζ = 1/4*": [-16, 29, 34, 35, 44, 63, 85, 110, 127, 159, 203, 208, 219, 229, 232, 254, 268, 270, 274, 286, 305, 309, 322, 343], "ζ = 3/8*": [-29, 27, 31, 46, 50, 66, 108, 110, 136, 196, 199, 219, 226, 232, 239, 255, 271, 276, 279, 286, 297, 297, 335, 344], "ζ = 1/2": [-33, 23, 31, 46, 56, 66, 112, 114, 165, 166, 210, 210, 234, 237, 242, 253, 271, 271, 287, 289, 291, 299, 345, 346]}, "(0, 0, ζ)": {"ζ = 0": [0, 0, 0, 34, 40, 41, 42, 57, 108, 116, 126, 209, 209, 218, 236, 251, 252, 256, 278, 283, 311, 314, 329, 347], "ζ = 1/8*": [14, 14, 26, 38, 42, 47, 57, 57, 112, 118, 124, 209, 212, 217, 230, 251, 256, 262, 274, 281, 315, 318, 326, 347], "ζ = 1/4*": [22, 26, 34, 47, 48, 56, 60, 91, 117, 120, 122, 210, 215, 216, 221, 253, 256, 269, 276, 285, 317, 319, 330, 346], "ζ = 3/8*": [27, 33, 38, 49, 56, 59, 75, 105, 117, 123, 135, 193, 211, 215, 235, 255, 257, 261, 278, 303, 311, 325, 335, 341], "ζ = 1/2": [31, 31, 44, 44, 61, 61, 91, 91, 121, 121, 165, 165, 213, 213, 249, 249, 256, 256, 289, 289, 328, 328, 335, 335]}}, "density_of_states": {"bin_width_cm-1": 20, "percent_of_modes": [2, 5, 11, 6, 1, 6, 6, 2, 1, 2, 7, 8, 7, 10, 9, 5, 5, 4, 0, 0], "percent_imaginary": 3.6}, "mean_frequency_cm-1": null, "zero_point_energy_meV_per_atom": null, "vibrational_entropy_J_per_K_mol_atoms": null, "isochoric_heat_capacity_J_per_K_mol_atoms": null}, "structure": {"cell": {"a": 8.655, "b": 3.657, "c": 6.367, "beta": 104.25}, "sites": [["Bi", "2e", 0, 0.1797, 0.25], ["Sc", "2f", 0.5, 0.7474, 0.25], ["S", "4g", 0.3295, 0.2452, 0.3602]], "relaxed_in": "r²SCAN+rVV10", "starting_structure": "a calculated one from the Alexandria database"}, "ground_state": {"method": "r²SCAN+rVV10", "program": "our DFT code", "energy_above_hull_meV_per_atom": 41, "magnetic_order": "none"}, "notes_on_the_results": {"notes": ["For the interpolation, each force constant is shared among its pair's periodic images, with weights that fall as the seventh power of their distance, and the shares are then adjusted to meet Born and Huang's conditions of rotational invariance and zero stress. That leaves the modes at the superlattice's own wavevectors as they were calculated.", "The imaginary modes weren't calculated again with more k-points, although too few can make one where the bands are steep.", "There are imaginary modes at 4 of the 8 wavevectors that were calculated. The lowest calculated mode is 36i cm⁻¹ at q = (1/2, 1/2, 0). It has 99% of its kinetic energy on Bi, and moves the atoms mostly along b. Bi moves furthest. So the crystal, as calculated, would distort at 0 K, unless zero-point motion prevents it. Heat can make such a structure stable, which harmonic phonons can't show.", "The sums over the modes don't count as values, since they need every mode to be real. With every imaginary mode, which is 3.6% of all, taken as a real one of the same size, the sums over the zone give a mean frequency of 186 cm⁻¹, a zero-point energy of 34.6 meV per atom, and at 298 K an entropy of 35.4 and a heat capacity of 22.9 J/(K·mol of atoms).", "The dispersion's lines are in the reciprocal axes of the conventional cell, and run from Γ up to the wave that doubles the primitive cell. A point with * is interpolated, which is least sure for the lowest branches, and can make a real mode imaginary, or an imaginary one real. On a superlattice under 10 Å across, a low mode with * can be off by half or more, as one was in our test of HfVGe.", "The remaining notes are on the crystal's structure and ground state.", "The crystal's relaxation began in space group P-1 with 8 atoms in the primitive cell, and ended within 0.03 Å of the higher symmetry of space group P2/c."]}, "run_times": {"this_property": ["Our DFT code, r²SCAN+rVV10 single point, 58 runs: from 12 s (8 atoms, 480 k-points) to 53 s (16 atoms, 240 k-points) on 16 vCPUs (AMD EPYC), summing to 33 min.", "phonopy, phonon spectrum and thermal properties from given force constants (8 atoms): 2 s on 4 vCPUs (AMD EPYC).", "phonopy, phonon spectrum and thermal properties from given force constants (8 atoms): 2 s on 1 vCPU (Intel Xeon).", "phonopy, phonon density of states from given force constants (8 atoms): 1 s on 1 vCPU (Intel Xeon).", "phonopy, phonon dispersion from given force constants (8 atoms): 1 s on 1 vCPU (Intel Xeon).", "Together these used 8.8 vCPU-hours."]}}